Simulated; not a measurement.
{"formula": "Ta4Cr2Ge3C3", "space_group": "C2/c", "property": "Bader charges", "method": {"name": "r²SCAN, with Bader's analysis of the density", "program": "our DFT code", "known_error": "In our tests on over 100 crystals, our DFT code's and VASP's mean charges of an element differed by 0.01 e in the median, and by about 0.3 e at most, in perchlorates, where our DFT code's match a calculation with all the electrons."}, "notes": ["A Bader charge is not an oxidation state: in a salt it's usually smaller, and in an alloy it also counts how the atoms share the space.", "Our own script averages the atoms' charges, and gives any maximum of the density on a bond between two like atoms of a non-metal or metalloid to those atoms.", "Electrons between the atoms, as in an electride, count as an atom's unless the density has a maximum there.", "The values leave out spin–orbit coupling.", "The remaining notes are on the crystal's structure and ground state.", "r²SCAN puts the magnetic metals Cr, Fe and Co too low in energy beside many of their compounds, so one that has been made can seem unstable, most of all where that element is among its competing phases.", "r²SCAN can give a metal moments that are too large, or that the real one lacks, and can choose the wrong order."], "structure": {"cell": {"a": 9.488, "b": 5.479, "c": 12.738, "beta": 104.33}, "sites": [["Ta", "8f", 0.1149, 0.0881, 0.0947], ["Ta", "8f", 0.2212, 0.0806, 0.405], ["Cr", "8f", 0.0508, 0.4194, 0.9134], ["Ge", "4e", 0, 0.8853, 0.25], ["Ge", "8f", 0.1515, 0.4311, 0.2505], ["C", "4c", 0.25, 0.25, 0], ["C", "8f", 0.0836, 0.2509, 0.4997]], "relaxed_in": "r²SCAN", "starting_structure": "a calculated one from the Open Quantum Materials Database"}, "values": {"mean_charges_e": {"Ta": 1.55, "Cr": 1.01, "Ge": -0.85, "C": -1.88}, "mean_basin_volumes_Å3": {"Ta": 12.8, "Cr": 9.7, "Ge": 18.8, "C": 11.2}}, "ground_state": {"method": "r²SCAN", "program": "our DFT code", "energy_above_hull_meV_per_atom": 68, "magnetic_order": "antiferromagnetic"}, "run_times": {"this_property": ["Our DFT code, r²SCAN single point with Bader charges (48 atoms, 144 k-points, spin-polarised): 4.0 min on 16 vCPUs (Intel Xeon)."]}}